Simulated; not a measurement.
{"formula": "Mg4Co7Sb6", "space_group": "Im-3m", "property": "magnetic ground state among collinear orders", "method": {"name": "r²SCAN", "program": "dft", "known_error": "On metals of V to Ni other than oxides and halides in our tests, it told rightly whether a magnet has a net moment or is an antiferromagnet in 82 of 96, made strong magnets' net moments 14% too large on average, and gave moments to 13 of 22 that have no magnetic order. Its competing phases and elements may have used any of our builds. Put on one zero, their energies agreed within 0.13 meV per atom in nine of ten, but about one magnetic run in fifty ended in another state."}, "notes": ["The moments are spins alone, and a site's is that within a sphere whose radius is about 0.4 of its atom's shortest bond.", "A label such as Co1 counts that element's sites, in the structure's order.", "The values with spin–orbit coupling rest on a further run, with no atom moved and the spins started along c. All the others leave it out.", "Moments that are too large can reverse the polarisation's sign, as they do in iron.", "r²SCAN puts the magnetic metals Cr, Fe and Co too low in energy beside many of their compounds, so one that has been made can seem unstable, most of all where that element is among its competing phases.", "In our tests r²SCAN made most magnetic metals' net moments too large, a few by over half. A weak moment can be several times too large, and even a large one may not be real."], "caution": "Some of these results are doubtful; see the notes after them.", "values": {"magnetic_order": "ferrimagnetic", "kind_of_order_is_decided_in_this_method": true, "net_moment_μB_per_formula_unit": 0.58, "magnetisation_T": 0.024, "site_moments_μB": {"Co1": -0.13, "Co2": [0.83, -1.23]}, "spin_polarisation_at_fermi_level_percent": -1, "with_spin_orbit": {"sizes_of_spin_moments_μB": {"Co": {"from": 0.15, "to": 1.22}}, "net_spin_moment_μB_per_formula_unit": 0.65}, "without_it_on_the_same_k_points": {"sizes_of_spin_moments_μB": {"Co": {"from": 0.15, "to": 1.22}}, "net_spin_moment_μB_per_formula_unit": 0.68}, "list_of_orders": [{"order": "the ground state's order (spins opposed in 2/3 of the Co2–Co2 pairs at 2.92 Å and none at 5.84 Å)", "energy_meV_per_magnetic_atom": -27}, {"order": "spins opposed in all of the Co2–Co2 pairs at 2.92 Å and all at 5.84 Å", "energy_meV_per_magnetic_atom": -19.3}, {"order": "spins opposed in 1/3 of the Co2–Co2 pairs at 2.92 Å and all at 5.84 Å", "energy_meV_per_magnetic_atom": -10.6}, {"order": "spins opposed in half of the Co2–Co2 pairs at 2.92 Å and all at 5.84 Å", "energy_meV_per_magnetic_atom": -1.3}, {"order": "parallel spins", "energy_meV_per_magnetic_atom": 0}]}, "structure": {"cell": {"a": 8.238}, "sites": [["Mg", "8c", 0.25, 0.25, 0.25], ["Co", "2a", 0, 0, 0], ["Co", "12d", 0.25, 0, 0.5], ["Sb", "12e", 0.3122, 0, 0]], "relaxed_in": "r²SCAN", "starting_structure": "a guess, made by putting other elements into a known structure and scaling its cell"}, "ground_state": {"method": "r²SCAN", "program": "dft", "energy_above_hull_meV_per_atom": 190}, "notes_on_the_results": {"notes": ["By their coarse meshes of k-points, the list's energies can be several meV off.", "The polarisation is averaged over about 0.1 eV, and is negative since it favours the minority spin.", "Spins are opposed in 2/3 of the Co2–Co2 pairs at 2.91 Å and in none at 4.12 Å.", "This is the lowest state found from 15 collinear starts. The list's distances and energies, per magnetic atom, are from rougher runs with fewer k-points, on the structure relaxed from parallel spins. With the two compared states relaxed and with the full k-points, this state lies 28 meV per magnetic atom below parallel spins. The list leaves out further states, from +3.9 up. The atoms that count as magnetic here are 6/7 of the Co.", "By our own fit to the orders' energies, the Co2–Co2 pairs at 2.92 Å favour opposed spins, yet this order has 1/3 of them parallel. So a non-collinear order, which this search leaves out, is likely to be lower.", "In its magnetic order, a distortion strains the crystal by up to 0.2% and shifts atoms by up to 0.01 Å, which is averaged out in the structure that is given."]}}